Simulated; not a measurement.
{"property": "hyperfine couplings of a paramagnetic defect, as ESR and ENDOR would see them", "host": "α-Al₂O₃", "formula": "Al2O3", "defect": "Zn on a site of Al next to a vacancy of Al", "symbol": "Zn_Al–v_Al", "charge": -2, "spin_S": "1", "method": "Every coupling is calculated by DFT, and not measured, in the plane-wave PAW program VASP 6.6.1 (a patched build), with the tensors as in Szász, Hornos, Marsman and Gali (Phys. Rev. B 88, 075202). Each is under its method's name: the screened hybrid HSE06; DD-PBE0, an unscreened hybrid with a share of 1/ε∞ = 0.322 of exact exchange (with ε∞ from r²SCAN in our DFT code); the meta-GGA r²SCAN; or the GGA PBEsol. With less exact exchange a trapped carrier tends to spread further. The cell has 190 sites, on r²SCAN's lattice from our DFT code, with the Γ point alone, a cutoff of 400 eV and the PAW files Al_GW, O and Zn_GW. The starting structure and the spin came from an earlier search over sites, shapes and spins, in r²SCAN and HSE06 in our DFT code. HSE06 relaxed it at that spin, aiming at forces under 0.05 eV/Å. Each method was then made self-consistent at that one structure and spin, from HSE06's orbitals. The contact term includes VASP's perturbative term for the core's polarisation at O, which VASP finds with a GGA's potential in every method. It leaves out the frozen core's polarisation at Al and Zn. No zero-field splitting is given, since this method can't give one for spins on heavier atoms or on separate anions. The calculation is scalar-relativistic, with no spin–orbit coupling, and so has no g shift and no orbital term. It has no vibrations either. Nuclear spins, moments and abundances are from EasySpin's table, after Stone (IAEA INDC(NDS)-0658 and 0650). For Zn the quadrupole moment is from Stone's later table (INDC(NDS)-0833).", "lab_check": "For nuclei other than transition-metal guests' own, the method passed its check against 73 measured couplings of 45 centres: HSE06's median error in a coupling's size was 7%, with 65 within 30%. DD-PBE0's was 7%, r²SCAN's 10% and PBEsol's 19%. HSE06's median error in 16 measured quadrupole couplings' sizes was 8%, and 58 of 71 centres had the point group of their source's model. Signs weren't checked, and many of the measured values were read from abstracts or from others' tables. Another 8 measured centres have no finished calculation.", "known_error": "In tests in HSE06 on a few centres, the largest coupling of the atom with the most spin changed by up to 7% in a cell twice as large (5 centres, in SiC, AlN, Si₃N₄ and HfO₂), by up to 3% with a higher cutoff and finer grids (9 centres), and by under 1% when relaxed further (10). In the first two of those tests, weaker couplings changed by up to 11% and 6%. All of those were at the Γ point. For five more centres in smaller cells of InGaZnO₄, In₂O₃ and ZnO, three of them at a mean-value point, the higher cutoff and finer grids changed none by over 4%. In narrower gaps the spin reaches further, and the errors are larger: for Se⁺ in Si, in PBEsol, 512 sites on a mesh changed the nearest Si's coupling by about 20%, and a weaker one by over a factor of two. Each PAW file was tested on a few small radicals or free ions, against all-electron X2C in PySCF in the same functional, with the coupling's operator by our own code. Each isotope below has VASP's error in a for the worst test with s-like spin, and for the worst with pure p or d spin, whose a comes from polarisation alone, where there was such a test. Those errors are percentages of the all-electron HSE06 value, and a positive one lies on the side away from zero. With p or d spin, much of r²SCAN's and PBEsol's difference from HSE06 in a is this error in the core's treatment, so b and the atoms' spins compare the functionals more fairly. The field gradients weren't tested in that way. Quadrupole couplings of B, Zn, Ga, Ge and In may be somewhat off. Searching 61 defects again, with three times the random moves, found a lower state at 7 of their 183 stable charges (4%).", "definitions": "Couplings are for H = S·A·I, with the state's whole spin S, and include the sign of the isotope's magnetic moment. The isotropic part a is the contact term. The axial part b is half of the dipolar principal value of largest size, so an axial tensor has a + 2b along its axis and a − b across it. At g = 2, 28.0 MHz splits a line by 1 mT. Vzz is the electric field gradient's principal value of largest size, and η is |Vxx − Vyy|/|Vzz|. In the methods other than HSE06, b and Vzz are from the principal values whose axes lie nearest to HSE06's. An atom's spin is the net spin, in electrons, of all the space that is nearer to it than to any other atom, so a vacancy's is shared among its neighbours. The parts by angular momentum are those within its PAW sphere, which misses much of a diffuse orbital and can take in some of a neighbour's. Places are in Å from the defect's middle. They and the axes are in the Cartesian frame of the primitive cell below. A small v is a vacancy.", "notes": ["The quadrupole coupling of Al may be somewhat too small, through its PAW file."], "structure_in_HSE06": {"in_words": "One Zn lies on a 6-fold site of Al, with 6 O at 1.93 to 2.20 Å. A 6-fold site of Al is empty, 3.62 Å from the Zn.", "atoms_as_element_x_y_z_spin": ["Zn 1.19 -0.69 1.17 0.02", "O 2.98 -0.80 1.87 0.01", "O 0.39 0.95 1.84 0.02", "O 0.17 -2.19 1.88 0.02", "O -2.95 0.55 -0.27 0.03", "O -0.24 -0.86 -0.38 0.78", "O -0.37 2.39 -0.30 0.79", "O -1.94 -0.66 -2.60 0.03", "O -1.97 2.03 -2.62 0.00", "O 0.36 0.69 -2.61 0.02", "O 1.93 -1.96 -0.41 0.12", "O 1.93 0.65 -0.41 0.00", "Al -1.18 0.69 -3.61 0.00"]}, "spin_on_all_atoms_by_element": {"HSE06": {"Al": -0.02, "O": 2.0, "Zn": 0.02}, "DD-PBE0": {"Al": -0.03, "O": 2.01, "Zn": 0.01}, "r²SCAN": {"Al": -0.02, "O": 1.98, "Zn": 0.04}, "PBEsol": {"Al": -0.01, "O": 1.95, "Zn": 0.06}}, "isotopes": {"⁶⁷Zn": {"I": "5/2", "γ/2π_MHz/T": 2.669, "Q_barn": 0.122, "natural_abundance_percent": 4.1, "tests_on_radicals": {"with s-like spin": {"all_electron_a_in_HSE06_MHz": 577, "VASP's_error_percent": {"HSE06": -2, "r²SCAN": -1, "PBEsol": 0}}, "VASP's_error_in_b_in_HSE06_percent": 3}}, "¹⁷O": {"I": "5/2", "γ/2π_MHz/T": -5.774, "Q_barn": -0.0256, "natural_abundance_percent": 0.038, "tests_on_radicals": {"with s-like spin": {"all_electron_a_in_HSE06_MHz": -275, "VASP's_error_percent": {"HSE06": 3, "r²SCAN": 15, "PBEsol": 6}}, "with pure p spin": {"all_electron_a_in_HSE06_MHz": -58.8, "VASP's_error_percent": {"HSE06": 5, "r²SCAN": 69, "PBEsol": 19}}, "VASP's_error_in_b_in_HSE06_percent": 2}}, "²⁷Al": {"I": "5/2", "γ/2π_MHz/T": 11.103, "Q_barn": 0.1466, "natural_abundance_percent": 100.0, "tests_on_radicals": {"with s-like spin": {"all_electron_a_in_HSE06_MHz": 640, "VASP's_error_percent": {"HSE06": -1, "r²SCAN": -5, "PBEsol": 0}}, "with pure p spin": {"all_electron_a_in_HSE06_MHz": -118, "VASP's_error_percent": {"HSE06": 4, "r²SCAN": 11, "PBEsol": -4}}, "VASP's_error_in_b_in_HSE06_percent": 0}}}, "about_the_shells": "No symmetry was imposed on the runs. The approximate point group has those of the crystal's operations that keep the nearby atoms within 0.07 Å (0.2 Å in a flexible network, if its bonds match), and the main spins and their couplings within 15%, in HSE06 or on a mesh if one was run. Spins and tensors are averaged over it, since the supercell and its k-point often have less symmetry than the defect. Where they split like nuclei by more than that, the group found is too low. A shell is the nuclei of one element that lie about as far from the defect's middle and whose principal values match within about 5% of the largest, by symmetry or by chance. Its values are their mean, and its place, neighbours and axis are those of one of them. Only the defect's own atoms, those with the most spin and the most strongly coupled are given, and none that lies nearly as close to the defect's image in the next cell. The values are for one frozen structure, whose spin can be gathered on fewer atoms than ESR finds. A real centre that hops or tunnels between like distortions shows their average, and one on another of the host's sites may differ.", "approximate_point_group": "C1", "shells": [{"nucleus": "⁶⁷Zn", "count": 1, "role": "the defect's own", "place_Å": "1.19 -0.69 1.17", "from_the_nearest_atom_with_the_most_spin_Å": 3.75, "neighbours": "6 O at 1.93 to 2.20 Å", "spin_on_each_atom": {"HSE06": 0.021, "DD-PBE0": 0.015, "r²SCAN": 0.044, "PBEsol": 0.062}, "spin_in_its_sphere_in_HSE06": {"s": -0.006, "p": -0.005, "d": 0.031}, "isotropic_a_MHz": {"HSE06": -11.9, "DD-PBE0": -11.2, "r²SCAN": -13.4, "PBEsol": -9.89}, "axial_b_MHz": {"HSE06": 1.95, "DD-PBE0": 1.62, "r²SCAN": 3.07, "PBEsol": 3.71}, "principal_values_in_HSE06_MHz": [-14.4, -13.4, -8.03], "axis_of_b_in_HSE06": "0.73 0.03 0.68", "quadrupole_coupling_eQVzz/h_MHz": {"HSE06": 13.6, "DD-PBE0": 13.6, "r²SCAN": 14.3, "PBEsol": 14.1}, "η_in_HSE06": 0.11}, {"nucleus": "¹⁷O", "count": 1, "role": "the one with the most spin in HSE06", "place_Å": "-0.37 2.39 -0.30", "neighbours": "3 Al at 1.87 to 1.93 Å", "spin_on_each_atom": {"HSE06": 0.787, "DD-PBE0": 0.824, "r²SCAN": 0.69, "PBEsol": 0.56}, "spin_in_its_sphere_in_HSE06": {"s": 0.012, "p": 0.645}, "isotropic_a_MHz": {"HSE06": -25.8, "DD-PBE0": -28.9, "r²SCAN": -45.4, "PBEsol": -14.0}, "core's_part_of_a_in_HSE06_MHz": 51.3, "axial_b_MHz": {"HSE06": -61.3, "DD-PBE0": -63.9, "r²SCAN": -54.5, "PBEsol": -43.3}, "principal_values_in_HSE06_MHz": [-148, 35.6, 35.4], "axis_of_b_in_HSE06": "0.37 0.93 -0.01", "quadrupole_coupling_eQVzz/h_MHz": {"HSE06": -13.1, "DD-PBE0": -13.8, "r²SCAN": -11.1, "PBEsol": -8.0}, "η_in_HSE06": 0.2}, {"nucleus": "¹⁷O", "count": 1, "place_Å": "-0.24 -0.86 -0.38", "from_the_nearest_atom_with_the_most_spin_Å": 3.25, "neighbours": "2 Al at 1.85 to 1.90 Å and 1 Zn at 2.12 Å", "spin_on_each_atom": {"HSE06": 0.778, "DD-PBE0": 0.818, "r²SCAN": 0.688, "PBEsol": 0.597}, "spin_in_its_sphere_in_HSE06": {"s": 0.012, "p": 0.638}, "isotropic_a_MHz": {"HSE06": -24.4, "DD-PBE0": -27.7, "r²SCAN": -44.2, "PBEsol": -13.1}, "core's_part_of_a_in_HSE06_MHz": 50.5, "axial_b_MHz": {"HSE06": -59.8, "DD-PBE0": -62.6, "r²SCAN": -53.2, "PBEsol": -42.5}, "principal_values_in_HSE06_MHz": [-144, 36.0, 34.8], "axis_of_b_in_HSE06": "0.76 -0.53 0.37", "quadrupole_coupling_eQVzz/h_MHz": {"HSE06": -13.8, "DD-PBE0": -14.6, "r²SCAN": -12.1, "PBEsol": -9.47}, "η_in_HSE06": 0.37}, {"nucleus": "¹⁷O", "count": 1, "place_Å": "-0.46 4.68 -0.33", "from_the_nearest_atom_with_the_most_spin_Å": 2.29, "neighbours": "4 Al at 1.85 to 2.08 Å", "spin_on_each_atom": {"HSE06": 0.131, "DD-PBE0": 0.119, "r²SCAN": 0.133, "PBEsol": 0.133}, "spin_in_its_sphere_in_HSE06": {"s": 0.005, "p": 0.115}, "isotropic_a_MHz": {"HSE06": -16.9, "DD-PBE0": -18.0, "r²SCAN": -18.4, "PBEsol": -11.7}, "core's_part_of_a_in_HSE06_MHz": 9.34, "axial_b_MHz": {"HSE06": -11.5, "DD-PBE0": -10.6, "r²SCAN": -11.5, "PBEsol": -10.9}, "principal_values_in_HSE06_MHz": [-39.9, -5.5, -5.42], "axis_of_b_in_HSE06": "-0.06 0.99 -0.11", "quadrupole_coupling_eQVzz/h_MHz": {"HSE06": 3.37, "DD-PBE0": 3.27, "r²SCAN": 3.22, "PBEsol": 3.08}, "η_in_HSE06": 0.65}, {"nucleus": "¹⁷O", "count": 1, "place_Å": "1.93 -1.96 -0.41", "from_the_nearest_atom_with_the_most_spin_Å": 4.92, "neighbours": "3 Al at 1.82 to 2.01 Å and 1 Zn at 2.15 Å", "spin_on_each_atom": {"HSE06": 0.116, "DD-PBE0": 0.104, "r²SCAN": 0.126, "PBEsol": 0.142}, "spin_in_its_sphere_in_HSE06": {"s": 0.005, "p": 0.103}, "isotropic_a_MHz": {"HSE06": -16.0, "DD-PBE0": -16.6, "r²SCAN": -17.7, "PBEsol": -12.4}, "core's_part_of_a_in_HSE06_MHz": 8.32, "axial_b_MHz": {"HSE06": -10.2, "DD-PBE0": -9.25, "r²SCAN": -10.7, "PBEsol": -11.4}, "principal_values_in_HSE06_MHz": [-36.4, -5.95, -5.82], "axis_of_b_in_HSE06": "0.82 -0.45 -0.36", "quadrupole_coupling_eQVzz/h_MHz": {"HSE06": 2.53, "DD-PBE0": 2.51, "r²SCAN": 2.34, "PBEsol": 2.31}, "η_in_HSE06": 0.63}, {"nucleus": "²⁷Al", "count": 1, "place_Å": "-1.21 3.47 1.05", "from_the_nearest_atom_with_the_most_spin_Å": 1.92, "neighbours": "6 O at 1.83 to 1.99 Å", "spin_on_each_atom": {"HSE06": -0.006, "DD-PBE0": -0.007, "r²SCAN": -0.006, "PBEsol": -0.003}, "spin_in_its_sphere_in_HSE06": {"s": -0.003, "p": -0.004, "d": -0.001}, "isotropic_a_MHz": {"HSE06": -11.7, "DD-PBE0": -12.0, "r²SCAN": -10.2, "PBEsol": -8.7}, "axial_b_MHz": {"HSE06": 0.65, "DD-PBE0": 0.69, "r²SCAN": 0.53, "PBEsol": 0.45}, "principal_values_in_HSE06_MHz": [-12.4, -12.3, -10.4], "axis_of_b_in_HSE06": "-0.35 0.75 0.56", "quadrupole_coupling_eQVzz/h_MHz": {"HSE06": 3.21, "DD-PBE0": 3.21, "r²SCAN": 3.19, "PBEsol": 3.42}, "η_in_HSE06": 0.46}, {"nucleus": "²⁷Al", "count": 1, "place_Å": "-1.23 -2.11 0.55", "from_the_nearest_atom_with_the_most_spin_Å": 4.66, "neighbours": "6 O at 1.83 to 1.96 Å", "spin_on_each_atom": {"HSE06": -0.004, "DD-PBE0": -0.004, "r²SCAN": -0.004, "PBEsol": -0.002}, "spin_in_its_sphere_in_HSE06": {"s": -0.002, "p": -0.004}, "isotropic_a_MHz": {"HSE06": -10.2, "DD-PBE0": -10.6, "r²SCAN": -9.74, "PBEsol": -8.42}, "axial_b_MHz": {"HSE06": 0.66, "DD-PBE0": 0.68, "r²SCAN": 0.52, "PBEsol": 0.52}, "principal_values_in_HSE06_MHz": [-10.9, -10.7, -8.84], "axis_of_b_in_HSE06": "0.60 0.68 -0.43", "quadrupole_coupling_eQVzz/h_MHz": {"HSE06": -2.75, "DD-PBE0": -2.88, "r²SCAN": -2.43, "PBEsol": -2.33}, "η_in_HSE06": 0.52}, {"nucleus": "²⁷Al", "count": 1, "place_Å": "1.26 2.03 0.54", "from_the_nearest_atom_with_the_most_spin_Å": 1.87, "neighbours": "6 O at 1.80 to 2.06 Å", "spin_on_each_atom": {"HSE06": -0.005, "DD-PBE0": -0.005, "r²SCAN": -0.005, "PBEsol": -0.003}, "spin_in_its_sphere_in_HSE06": {"s": -0.002, "p": -0.004}, "isotropic_a_MHz": {"HSE06": -9.58, "DD-PBE0": -9.81, "r²SCAN": -9.35, "PBEsol": -7.89}, "axial_b_MHz": {"HSE06": 0.58, "DD-PBE0": 0.6, "r²SCAN": 0.44, "PBEsol": 0.37}, "principal_values_in_HSE06_MHz": [-10.4, -9.88, -8.42], "axis_of_b_in_HSE06": "0.89 -0.13 0.43", "quadrupole_coupling_eQVzz/h_MHz": {"HSE06": 1.93, "DD-PBE0": 2.09, "r²SCAN": 1.52, "PBEsol": 1.34}, "η_in_HSE06": 0.46}], "agreement_between_methods": {"about": "Each is against HSE06. The overlap is 1 − Σ|s − s′|/Σ(|s| + |s′|) over all atoms, and is 1 where their spins are the same. The counts and the mean are over the shells above that have a principal value of 5 MHz or more in HSE06, and the mean is of the changes' sizes, in the principal value whose axis lies nearest to that of HSE06's largest.", "DD-PBE0": {"overlap_of_the_atoms'_spins": 0.96, "shells_with_the_same_sign_of_a": "8 of 8", "same_strongest_shell": true, "mean_change_in_the_largest_principal_value_percent": 4}, "r²SCAN": {"overlap_of_the_atoms'_spins": 0.91, "shells_with_the_same_sign_of_a": "8 of 8", "same_strongest_shell": true, "mean_change_in_the_largest_principal_value_percent": 8}, "PBEsol": {"overlap_of_the_atoms'_spins": 0.8, "shells_with_the_same_sign_of_a": "8 of 8", "same_strongest_shell": true, "mean_change_in_the_largest_principal_value_percent": 19}}, "host_crystal": {"space_group": "R-3c", "primitive_cell_Å": ["-4.7596 0.0000 0.0000", "2.3798 -4.1219 0.0000", "-2.3798 1.3740 4.3321"], "supercell_matrix": [[-2, -3, -1], [0, 2, -1], [3, 0, -1]], "nearest_image_Å": 12.7}, "run_times": ["a rough start in PBEsol or PBEsol+U, an HSE06 relaxation, and the couplings in HSE06 and then in the three other methods, in VASP (189 atoms): 6,871 s on 16 vCPUs (AMD EPYC)."]}